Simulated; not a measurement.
{"formula": "Nd4MgRu", "space_group": "F-43m", "property": "orbital make-up of the electronic states", "method": {"name": "r²SCAN, with Löwdin's projections of the states", "program": "our DFT code", "known_error": "In our tests on 61 crystals, our DFT code and VASP agreed within 0.05 eV on a centre and 1 point on a share nine times in ten, but another choice of orbitals often changes a share by 10 to 60% of itself, and typically moves a centre by 0.1 eV, or by 0.3 for an early metal's d and 0.7 for a metal's p."}, "notes": ["Our DFT code projects the states on free atoms' orbitals, made orthogonal by Löwdin's method, and our own script averages over energy, so counts and shares are approximate.", "A shell's centre is the mean energy of the middle 80% of its filled states, over all its element's atoms, and its marks are the means around their 10% and 90% points. Its count includes its share of the bonds, so a formally empty shell has one too.", "Energies are from the Fermi level, and states are counted down to −12 eV, or −17 for Nd 5d. A shell may have gaps between its marks, so its centre is a mean and needn't be a level. Weight in a distant band can pull a mark far out, and the centre too.", "Densities of states are of both spins, and are converged to about 5%, except beside narrow peaks and in dips. Those at the Fermi level are averaged over about 0.1 eV, so beside a steep edge they take in its tail.", "The rest of the states lies in shells that aren't named, such as most elements' outer s, or in no orbital, as between the atoms. Most metals' empty p shells aren't projected on, so their neighbours' counts and shares take in part of that weight.", "The d shell of Nd is wide enough to take in part of the neighbours' states, so its weight in the filled states and at the Fermi level can be too high.", "The remaining notes are on the crystal's structure and ground state.", "Nd is calculated as trivalent, with its 4f electrons held in the core, so their moment and levels are left out. Its PAW file is pslibrary's, regenerated with an added f projector that was set by agreement with VASP."], "structure": {"cell": {"a": 14.105}, "sites": [["Nd", "16e", 0.0938, 0.0938, 0.0938], ["Nd", "24f", 0.3117, 0, 0], ["Nd", "24g", 0.5616, 0.25, 0.25], ["Mg", "16e", 0.328, 0.328, 0.328], ["Ru", "16e", 0.8873, 0.8873, 0.8873]], "relaxed_in": "r²SCAN", "starting_structure": "a calculated one from the Materials Project"}, "values": {"filled_shells": {"Nd 5d": {"electrons_per_atom": 2.3, "centre_eV": -1.31, "lower_mark_eV": -2.6, "upper_mark_eV": -0.2}, "Ru 4d": {"electrons_per_atom": 7.5, "centre_eV": -1.9, "lower_mark_eV": -2.5, "upper_mark_eV": -1.0}}, "states_at_the_fermi_level_per_eV_per_atom": 0.89, "mean_states_per_eV_per_atom_in_ranges_from_the_fermi_level": {"−1.5 to 0 eV": 0.97, "−0.3 to 0 eV": 1.15, "0 to 0.3 eV": 0.78, "0 to 1.5 eV": 0.97}, "shares_at_the_fermi_level_percent": {"Nd 5d": 77, "Ru 4d": 8, "the rest": 15}, "states_at_the_fermi_level_per_eV_per_atom_of_its_element": {"Nd 5d": 1.03, "Ru 4d": 0.41}}, "ground_state": {"method": "r²SCAN", "program": "our DFT code", "energy_above_hull_meV_per_atom": 0, "magnetic_order_without_4f_moments": "none"}, "notes_on_the_results": {"notes": ["Within 1.5 eV of the Fermi level the density of states, per eV and atom and averaged over about 0.1 eV, is highest (1.32) at +0.60 eV. Within 1.5 eV of the Fermi level it is lowest (0.68) at +1.30 eV."]}, "run_times": {"this_property": ["Our DFT code, r²SCAN single point with density of states (24 atoms, 5×5×5 k-mesh, 8×8×8 k-mesh for the density of states): 1.7 min on 16 vCPUs (AMD EPYC)."]}}